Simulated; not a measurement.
{"formula": "MgNi3Sn3", "space_group": "R-3", "property": "Bader charges", "method": {"name": "r²SCAN, with Bader's analysis of the density", "program": "our DFT code", "known_error": "In our tests on over 100 crystals, our DFT code's and VASP's mean charges of an element differed by 0.01 e in the median, and by about 0.3 e at most, in perchlorates, where our DFT code's match a calculation with all the electrons."}, "notes": ["A Bader charge is not an oxidation state: in a salt it's usually smaller, and in an alloy it also counts how the atoms share the space.", "Our own script averages the atoms' charges, and gives any maximum of the density on a bond between two like atoms of a non-metal or metalloid to those atoms.", "Electrons between the atoms, as in an electride, count as an atom's unless the density has a maximum there.", "The values leave out spin–orbit coupling."], "structure": {"cell": {"a": 7.562, "c": 15.206}, "sites": [["Mg", "6c", 0, 0, 0.1685], ["Ni", "18f", 0.0024, 0.3465, 0.445], ["Sn", "18f", 0.0068, 0.3152, 0.609]], "relaxed_in": "r²SCAN", "starting_structure": "a calculated one from the Alexandria database"}, "values": {"mean_charges_e": {"Mg": 1.58, "Ni": -0.68, "Sn": 0.15}, "mean_basin_volumes_Å3": {"Mg": 5.9, "Ni": 17.0, "Sn": 22.9}}, "ground_state": {"method": "r²SCAN", "program": "our DFT code", "energy_above_hull_meV_per_atom": 78, "magnetic_order": "none"}, "run_times": {"this_property": ["Our DFT code, r²SCAN single point with Bader charges (14 atoms, 400 k-points): 21 s on 16 vCPUs (Intel Xeon)."]}}